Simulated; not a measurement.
{"formula": "CdSb2S4", "space_group": "C2/m", "property": "effective masses", "method": {"name": "r²SCAN+rVV10 without spin–orbit coupling or phonons, as the bare bands' conductivity masses, averaged over each edge's carriers at 300 K", "program": "The DFT code and BoltzTraP2 26.3.1", "known_error": "In our tests against HSE06 with spin–orbit coupling, r²SCAN's mean masses were 8% off for the electrons of 12 semiconductors and 13% off for the holes of nine, which were mostly too light."}, "notes": ["A carrier's mass is the harmonic mean over directions.", "The distance to the next band is the least at one k-point, among the states within 0.1 eV of the edge.", "Spin–orbit coupling on its heavy atoms can change the masses markedly.", "Coordinates of k are in the reciprocal axes of the conventional cell.", "The remaining notes are on the crystal's structure and ground state.", "The gap in r²SCAN+rVV10 is typically 20 to 30% too narrow, by our tests."], "values": {"electron_mass_mₑ": 0.43, "electron_masses_by_direction_mₑ": {"along b": 0.23, "at 11° from c": 0.51, "at 11° from the normal to the bc plane": 1.6}, "electron_density_of_states_mass_mₑ": 0.56, "effective_density_of_conduction_states_at_300_K_per_cm3": 1e+19, "conduction_bottom_at": "zone-boundary point k = (1, 0, 0)", "distance_to_the_next_conduction_band_eV": 0.88, "hole_mass_mₑ": 1.2, "hole_masses_by_direction_mₑ": {"along c": 0.57, "along b": 1.7, "normal to the bc plane": 4.3}, "hole_density_of_states_mass_mₑ": 3.4, "effective_density_of_valence_states_at_300_K_per_cm3": 1.6e+20, "valence_top_at": "near k = (0.61, 0, −0.56)", "distance_to_the_next_valence_band_eV": 0.13}, "structure": {"cell": {"a": 12.883, "b": 3.851, "c": 7.93, "beta": 106.68}, "sites": [["Cd", "2a", 0, 0, 0], ["Sb", "4i", 0.2474, 0, 0.7591], ["S", "4i", 0.1415, 0, 0.3225], ["S", "4i", 0.3706, 0, 0.0646]], "relaxed_in": "r²SCAN+rVV10", "starting_structure": "a calculated one from the Alexandria database"}, "ground_state": {"method": "r²SCAN+rVV10", "program": "dft", "energy_above_hull_meV_per_atom": 26, "magnetic_order": "none"}, "run_times": {"this_property": ["r²SCAN+rVV10 single point with band energies, 2 runs (7 atoms, 60 k-points): 7 s (bands at 1 k-point) and 17 s (bands at 86 k-points) on 4 vCPUs (Intel Xeon).", "r²SCAN+rVV10 single point with band energies, 4 runs (7 atoms, 60 k-points): from 7 s (bands at 293 k-points) to 13 s (bands at 258 k-points) on 16 vCPUs, summing to 34 s.", "BoltzTraP2, band interpolation and Boltzmann transport (7 atoms, 3 bands, 597 irreducible k-points): 6 s on 4 vCPUs (AMD EPYC).", "Together these used 11 vCPU-minutes."]}}